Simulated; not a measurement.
{"formula": "Tl2BaTiF8", "space_group": "P2/m", "property": "band gap", "method": {"name": "HSE06, without phonons or spin–orbit coupling, but for the values that name the coupling", "program": "dft", "known_error": "We have no test on such crystals, and in our tests on other compounds of early transition metals HSE06 was usually wider than the measured gap, mostly an edge of absorption, by 0.4 to 1.0 eV."}, "notes": ["The change that spin–orbit coupling makes to the gap is from HSE06 made self-consistent with it.", "In our tests on five halides of Tl or Pb, HSE06's gap with the coupling was 0.4 to 1.0 eV narrower than the measured one.", "Coordinates of k are in the reciprocal axes of the conventional cell."], "values": {"band_gap_eV": 4.05, "gap_type": "indirect", "valence_top_at": "zone-boundary point k = (0.5, 0, −0.5)", "conduction_bottom_at": "zone-boundary point k = (0.5, 0, 0)", "least_direct_gap_eV": 4.16, "least_direct_gap_at": "zone-boundary point k = (0.5, 0, 0)", "band_gap_with_spin_orbit_eV": 3.99, "least_direct_gap_with_spin_orbit_eV": 4.1}, "structure": {"cell": {"a": 4.561, "b": 7.688, "c": 6.343, "beta": 95.15}, "sites": [["Tl", "2i", 0, 0.2639, 0], ["Ba", "1g", 0.5, 0, 0.5], ["Ti", "1h", 0.5, 0.5, 0.5], ["F", "2m", -0.0025, 0, 0.2622], ["F", "2n", 0.1461, 0.5, 0.3361], ["F", "4o", 0.3903, 0.3174, 0.6792]], "relaxed_in": "r²SCAN", "starting_structure": "a calculated one from the Alexandria database"}, "ground_state": {"method": "r²SCAN", "program": "dft", "energy_above_hull_meV_per_atom": 80, "band_gap_eV": 3.14, "band_gap_with_spin_orbit_eV": 3.12, "magnetic_order": "none"}, "run_times": {"this_property": ["HSE06 single point with band energies, 2 runs (12 atoms): 10 s (20 k-points, bands at 2 k-points) and 13 s (24 k-points, bands at 8 k-points) on 16 vCPUs (Intel Xeon).", "HSE06+SOC single point with band energies (12 atoms, 20 k-points, bands at 2 k-points): 57 s on 16 vCPUs (Intel Xeon).", "Together these used 21 vCPU-minutes."]}}